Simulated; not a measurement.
{"formula": "BaYF6", "space_group": "P-1", "property": "refractive index and optical absorption", "method": {"name": "r²SCAN by independent particles, moved to HSE06's gap, without excitons, local fields, phonons or spin–orbit coupling", "program": "dft", "known_error": "In our tests on 54 crystals with direct gaps over 1.2 eV, it missed the refractive index measured below the gap by 3% on average, while Abbe numbers were about a quarter too high, and absorption near the edge was often only half the measured."}, "notes": ["The onsets share the error of HSE06's gap. In our tests on 150 semiconductors to which it gave 1 to 4 eV, HSE06 missed the measured gap by 0.3 eV on average, and was up to about 1 eV too narrow in ionic ones.", "Coordinates of k are in the reciprocal axes of the conventional cell.", "The remaining notes are on the crystal's structure and ground state.", "DFT overbinds the F₃⁻ ion. In our test of the free ion, F⁻ and F₂ bind by 1.03 eV in CCSD(T), but by 1.76 in r²SCAN and 1.24 in HSE06. So a crystal that holds it can seem more stable than it is, by about that difference for each ion. In our tests on three salts of Br₃⁻ and I₃⁻, which are measured from the solid halogens, r²SCAN and HSE06 differed by under 0.1 eV, against 0.6 to 0.7 for those of F₃⁻.", "The gap of a halide in r²SCAN is typically 25 to 35% too narrow, by our tests."], "caution": "Some of these results are doubtful; see the notes after them.", "structure": {"cell": {"a": 7.541, "b": 8.532, "c": 8.686, "alpha": 95.35, "beta": 118.54, "gamma": 95.43}, "sites": [["Ba", "2i", 0.2232, 0.4278, 0.242], ["Ba", "2i", 0.2551, 0.318, 0.7505], ["Y", "2i", 0.2757, 0.9029, 0.2115], ["Y", "2i", 0.3229, 0.7683, 0.7327], ["F", "1a", 0, 0, 0], ["F", "1f", 0.5, 0, 0.5], ["F", "2i", 0.0154, 0.6829, 0.1027], ["F", "2i", 0.0422, 0.1809, 0.3684], ["F", "2i", 0.0729, 0.5749, 0.6803], ["F", "2i", 0.09, 0.0014, 0.3925], ["F", "2i", 0.1584, 0.7989, 0.4337], ["F", "2i", 0.277, 0.8142, 0.9646], ["F", "2i", 0.3551, 0.5595, 0.5726], ["F", "2i", 0.3829, 0.0303, 0.7632], ["F", "2i", 0.3644, 0.1622, 0.2264], ["F", "2i", 0.4358, 0.6996, 0.2934], ["F", "2i", 0.4766, 0.386, 0.0876]], "relaxed_in": "r²SCAN", "starting_structure": "a guess, made by putting other elements into another crystal's structure, and relaxing or resizing it with learned potentials"}, "values": {"refractive_index_at_long_wavelengths": 1.67, "electronic_permittivity": 2.8, "refractive_index_at_589_nm": 1.75, "refractive_index_at_589_nm_by_polarisation": {"at 17° from c": 1.51, "at 51° from a": 1.52, "at 16° from b": 2.15}, "birefringence_at_long_wavelengths": 0.469, "birefringence_at_589_nm": 0.638, "abbe_number": null, "onset_of_direct_absorption_at_1_per_μm_eV": 2.99, "onset_above_band_gap_eV": 0.29, "onset_of_direct_absorption_at_10_per_μm_eV": 3.16, "direct_absorption_at_589_nm_per_μm": 0, "efficiency_of_an_ideal_solar_cell_0.5_μm_thick_by_direct_absorption_percent": 4.7}, "ground_state": {"method": "r²SCAN", "program": "dft", "energy_above_hull_meV_per_atom": 81, "magnetic_order": "none"}, "notes_on_the_results": {"notes": ["Every transition is moved up by 1.50 eV, which makes the least direct gap 2.71 eV, as in HSE06. That is also its band gap, to within 0.02 eV.", "The transition across r²SCAN's least direct gap, at the zone-boundary point k = (0, 0.5, 0), is forbidden or nearly so: its Kane energy 2|p|²/m is under 0.01 eV. No transition at that point up to 3.0 eV higher has a mean Kane energy of 1 eV.", "Some polarisation reaches 1 per μm at 2.86 eV, and at 3.34 eV all of them do, a spread of 0.48 eV. The first polarisation lies at 22° from b and the last at 32° from a, 59° apart. In between, the strongest absorption falls back to 0.09 per μm, at 3.08 eV.", "Up to 10 eV, the mean ε₂, smoothed by 0.1 eV, has peaks of 1.9 at 3.3 eV, 2.6 at 4.1 eV, 1.0 at 5.6 eV and 0.57 at 9.6 eV.", "The mean index rises by 0.0909 from 656 to 486 nm, for an Abbe number of 8.3, which doesn't count, since the crystal absorbs at or near those wavelengths.", "Sunlight (AM1.5G) offers 4.0 mA/cm² above the band gap of 2.70 eV, of which a film 500 nm thick on a mirror, with no reflection at its front, absorbs 2.1. With only the radiative loss of a perfect absorber with that gap, a film's efficiency would be 4.7%. That is as uncertain as the absorption near the edge.", "The shift exceeds the gap that it corrects, so the strength of the absorption near the edge is uncertain.", "The remaining notes are on the crystal's structure and ground state.", "The crystal's relaxation moved far from the starting structure."]}, "run_times": {"this_property": ["HSE06 single point with band energies (32 atoms, 36 k-points, bands at 8 k-points): 45 s on 32 vCPUs (AMD EPYC).", "r²SCAN single point with independent-particle optics (32 atoms, 48 k-points, 267 bands, k·p interpolation between the k-points): 61 s on 16 vCPUs (AMD EPYC).", "r²SCAN single point with independent-particle optics (32 atoms, 48 k-points, 1 k-point for the optics, 82 empty bands): 31 s on 16 vCPUs (AMD EPYC).", "Together these used 49 vCPU-minutes."]}}